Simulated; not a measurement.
{"material": "amorphous Al₃₉B₂₂Ca₂₀Si₁₉ oxide", "nominal_atomic_percent": {"Al": 15.63, "B": 8.82, "Ca": 8.02, "O": 59.92, "Si": 7.62}, "how_its_cells_were_made": "The learned potential PET-MAD-S 1.6 cooled 6 melts of about 98 atoms (starting temperature 3300 to 4400 K) at 91 to 120 K/ps, with its pressure corrected to DFT's, to 45% of their starting temperature, and then to 300 K in a few ps. VASP, in r²SCAN+rVV10 without spin, then relaxed each glass's atoms and volume at 0 K. Springs kept the hot anions from pairing. So fast a quench leaves more disorder than a real glass has, and the composition may really crystallise or unmix.", "cell": "Number 1 of 6. One cell's values scatter about the glass's.", "atoms_in_the_cell": {"Al": 15, "B": 9, "Ca": 8, "O": 60, "Si": 8}, "structure": {"method": "A learned potential's quench, last relaxed in r²SCAN+rVV10 by our DFT code.", "cubic_cell_side_angstrom": 10.621, "positions_angstrom": {"Al": [[1.73, 8.83, 8.39], [7.01, 3.84, 1.92], [4.53, 5.86, 2.46], [7.4, 5.82, 3.61], [7.07, 1.96, 8.75], [2.63, 6.98, 0.23], [7.19, 8.95, 2.74], [0.77, 5.47, 2.03], [2.4, 4.48, 4.49], [1.5, 2.81, 7.29], [9.68, 4.17, 3.71], [3.31, 1.71, 5.01], [2.85, 5.73, 7.61], [1.67, 7.11, 5.8], [0.87, 4.58, 9.49]], "B": [[0.98, 1.66, 9.95], [5.45, 7.58, 4.22], [9.81, 2.15, 5.85], [9.14, 6.97, 1.89], [9.22, 0.1, 4.67], [7.12, 9.75, 7.97], [8.47, 8.02, 6.57], [0.24, 3.02, 1.29], [9.57, 6.78, 5.14]], "Ca": [[4.73, 4.54, 10.01], [6.22, 5.89, 7.09], [6.53, 0.1, 5.54], [9.69, 0.49, 1.83], [9.67, 0.16, 8.27], [3.66, 0.87, 9.82], [2.49, 8.78, 2.75], [9.66, 4.96, 7.05]], "O": [[9.84, 10.0, 10.31], [0.47, 1.83, 0.62], [4.27, 7.23, 3.58], [7.45, 9.45, 9.31], [6.21, 5.41, 2.31], [2.48, 0.27, 5.42], [0.13, 6.4, 5.64], [2.77, 5.77, 5.62], [5.84, 9.2, 7.44], [4.33, 6.97, 7.52], [7.51, 1.28, 10.28], [8.24, 3.21, 8.42], [8.83, 1.2, 5.45], [6.22, 6.55, 4.77], [8.26, 10.2, 3.87], [1.3, 4.57, 7.62], [2.26, 3.05, 5.51], [7.71, 10.04, 1.44], [5.26, 7.86, 9.67], [1.7, 8.56, 4.89], [4.05, 6.05, 0.83], [9.67, 5.74, 2.21], [6.85, 5.21, 9.16], [8.18, 9.29, 7.02], [9.73, 5.05, 9.37], [8.12, 7.38, 2.74], [5.99, 8.86, 4.18], [5.44, 10.24, 0.11], [1.72, 6.83, 1.74], [0.76, 9.68, 7.13], [0.05, 1.83, 6.85], [0.9, 4.73, 3.61], [4.82, 2.05, 5.99], [1.19, 8.19, 9.99], [10.15, 2.9, 2.43], [3.58, 1.71, 3.29], [0.9, 2.78, 9.15], [8.85, 5.72, 4.69], [5.38, 2.42, 8.68], [3.01, 2.06, 7.85], [7.17, 0.59, 7.68], [5.7, 2.75, 2.08], [1.47, 0.51, 9.52], [3.41, 9.36, 8.46], [5.92, 8.23, 1.67], [0.78, 4.2, 0.77], [1.83, 7.29, 7.51], [3.53, 2.76, 0.72], [0.64, 9.49, 1.77], [9.09, 8.04, 5.32], [3.66, 4.32, 3.1], [8.25, 6.86, 7.19], [3.42, 8.63, 0.68], [4.23, 4.39, 7.55], [7.96, 3.88, 0.47], [9.82, 3.37, 5.31], [10.56, 10.45, 4.64], [9.62, 7.65, 0.84], [2.38, 5.67, 9.55], [7.92, 4.03, 3.38]], "Si": [[0.05, 8.85, 0.41], [4.39, 2.76, 7.42], [5.02, 8.65, 0.46], [7.11, 10.38, 10.61], [8.2, 4.43, 9.6], [4.68, 8.37, 8.24], [4.09, 2.82, 2.23], [1.2, 9.96, 5.58]]}}, "density": {"method": "The volume that VASP's r²SCAN+rVV10 gave after the learned potential's quench.", "known_error": "It was 4% from the measured density (root mean square) in 45 oxide glasses and dense films.", "g_per_cm3": 2.78}, "thermal_conductivity": {"method": "Calculated by the harmonic theory of Allen and Feldman, in r²SCAN+rVV10 without spin, by our plane-wave PAW DFT code. That relaxed the cell's atoms again at its volume, to 0.003 eV/Å, and found its force constants by perturbation theory, at 500 eV and Γ. They were interpolated to 4×4×4 wavevectors, with the long-ranged forces of the Born charges. A mode's diffusivity sums its couplings to the others by the heat flux, and we gave that sum's delta function a Gaussian's standard deviation of 1.5 meV, which is four spacings of the lower half of the modes. The modes have Bose–Einstein statistics, and the structure is frozen at every temperature. Anharmonicity, the long free paths of sound waves, any electrons' heat and a film's interfaces are left out.", "known_error": "It usually reads low, and it failed its check on films. For about 55 bulk oxide glasses at room temperature, it gave a median 0.8 of the measured value, and 0.65 to 1.1 for eight in ten. About a quarter of those were measured as diffusivities, which we multiplied by our own heat capacities. For 19 oxide and nitride films the median was 0.8 too, but that range was 0.5 to 1.6, and it predicted the changes between one laboratory's films no better than assuming none. In–Zn and In–Ga–Zn oxides read 0.45 to 0.75, and no oxide of Hf or Zr could be checked. Other temperatures are nearly unchecked, and the cold values can be much lower still, as Si₃N₄'s was at 100 K.", "at_300_k_w_per_m_k": 0.896, "along_x_y_and_z_at_300_k_w_per_m_k": [0.893, 0.851, 0.943], "by_temperature_w_per_m_k": {"100 K": 0.43, "150 K": 0.614, "200 K": 0.742, "250 K": 0.831, "300 K": 0.896, "400 K": 0.98, "500 K": 1.03, "600 K": 1.06}}, "dielectric_response": {"method": "Perturbation theory in r²SCAN+rVV10 by our DFT code, on a shifted 2×2×2 mesh, with the ions' part from the harmonic modes at Γ. One soft mode can dominate that part in a cell.", "known_error": "These weren't themselves checked against measurements. In 356 oxide cells both constants were a median 2% above those of a method in VASP, whose static constant erred by about 25% against measured oxides. That one was 1.6 to 1.8 times too high for five of nine films with much La or Zr, and only 0.4 to 0.6 of the four highest measured constants, those of Nb₂O₅, SrTa₂O₆, LaLuO₃ and a bismuth borate.", "electronic_dielectric_constant": 2.63, "static_dielectric_constant": 7.33, "mean_born_charges_e": {"Al": 2.76, "B": 2.14, "Ca": 2.39, "O": -1.74, "Si": 3.07}}, "run_times": ["r²SCAN+rVV10 relaxation, perturbation theory with a field and Allen–Feldman sums in our DFT code (100 atoms): 395 s on 16 vCPUs (AMD EPYC)."]}